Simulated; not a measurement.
{"material": "amorphous Ta₆₈Si₁₃Ti₁₃Ga₆ oxide", "nominal_atomic_percent": {"Ga": 1.81, "O": 69.79, "Si": 3.93, "Ta": 20.54, "Ti": 3.93}, "how_its_cells_were_made": "The learned potential PET-MAD-S 1.6 cooled 6 melts of about 100 atoms (starting temperature 3900 to 4500 K) at 86 to 98 K/ps, with its pressure corrected to DFT's, to 45% of their starting temperature, and then to 300 K in a few ps. VASP, in r²SCAN+rVV10 without spin, then relaxed each glass's atoms and volume at 0 K. Springs kept the hot anions from pairing. So fast a quench leaves more disorder than a real glass has, and the composition may really crystallise or unmix.", "cell": "Number 3 of 6. One cell's values scatter about the glass's.", "atoms_in_the_cell": {"Ga": 2, "O": 69, "Si": 4, "Ta": 20, "Ti": 4}, "structure": {"method": "A learned potential's quench, last relaxed in r²SCAN+rVV10 by our DFT code.", "cubic_cell_side_angstrom": 11.238, "positions_angstrom": {"Ga": [[0.01, 5.33, 6.51], [0.18, 8.86, 0.27]], "O": [[6.49, 6.64, 8.75], [5.53, 4.14, 1.8], [6.46, 1.75, 2.95], [8.0, 4.22, 0.89], [9.01, 11.11, 2.47], [2.48, 8.06, 8.82], [1.94, 10.1, 3.59], [2.97, 0.41, 7.99], [1.01, 2.42, 7.24], [0.94, 10.21, 8.56], [6.28, 4.39, 7.39], [1.66, 5.62, 10.48], [0.92, 10.54, 0.03], [10.19, 6.49, 5.6], [3.91, 6.02, 7.37], [5.11, 10.75, 6.8], [3.57, 2.76, 6.23], [7.35, 6.4, 5.64], [10.16, 3.91, 6.83], [0.51, 0.93, 2.74], [1.78, 2.92, 0.78], [10.5, 1.57, 0.6], [10.03, 1.24, 7.65], [7.66, 8.12, 10.75], [3.89, 8.37, 3.05], [7.18, 11.16, 4.71], [9.07, 1.57, 4.64], [10.91, 8.71, 6.7], [1.35, 3.33, 3.45], [6.44, 8.73, 4.35], [5.44, 9.38, 9.25], [5.03, 1.67, 0.67], [8.88, 5.95, 3.19], [9.02, 8.74, 4.79], [8.21, 2.41, 8.74], [4.64, 2.03, 8.64], [7.73, 1.45, 0.52], [7.97, 10.34, 7.16], [4.9, 5.98, 5.15], [3.72, 1.45, 3.39], [4.29, 6.55, 10.04], [2.36, 6.26, 3.4], [1.69, 1.07, 5.05], [6.87, 3.84, 4.39], [5.35, 7.98, 0.74], [0.16, 8.12, 3.99], [5.91, 8.19, 6.83], [9.67, 9.42, 0.7], [1.65, 4.79, 5.77], [5.54, 10.38, 2.15], [6.56, 0.64, 8.94], [2.59, 4.05, 8.9], [10.01, 3.54, 2.75], [6.21, 6.55, 3.03], [10.95, 3.37, 9.26], [0.89, 6.36, 7.87], [3.85, 4.13, 3.97], [9.57, 6.8, 0.8], [10.82, 10.72, 4.71], [6.68, 1.94, 6.48], [3.66, 10.88, 10.27], [2.4, 7.76, 5.46], [6.17, 3.54, 10.14], [10.99, 4.32, 0.59], [11.01, 8.11, 9.88], [1.75, 1.86, 9.75], [9.13, 11.07, 9.94], [1.28, 8.13, 1.49], [7.8, 8.31, 2.19]], "Si": [[10.48, 8.04, 5.3], [10.72, 2.72, 7.75], [8.63, 8.13, 0.81], [0.96, 0.04, 4.04]], "Ta": [[1.93, 8.18, 3.24], [4.81, 11.16, 8.69], [6.53, 9.78, 6.08], [9.2, 0.32, 0.56], [1.14, 3.8, 10.44], [6.46, 2.95, 0.6], [6.46, 2.77, 8.31], [2.73, 2.58, 4.49], [1.87, 11.22, 9.84], [5.88, 6.24, 6.98], [5.86, 7.82, 10.16], [2.81, 6.19, 9.02], [5.56, 4.84, 3.56], [0.65, 8.32, 8.29], [9.46, 5.01, 1.6], [7.28, 1.94, 4.72], [0.31, 2.67, 2.02], [7.82, 7.26, 4.05], [2.77, 2.37, 7.87], [2.92, 6.05, 5.18]], "Ti": [[5.04, 0.83, 2.27], [8.53, 0.51, 8.39], [5.53, 8.56, 2.48], [9.1, 10.92, 4.2]]}}, "density": {"method": "The volume that VASP's r²SCAN+rVV10 gave after the learned potential's quench.", "known_error": "It was 4% from the measured density (root mean square) in 45 oxide glasses and dense films.", "g_per_cm3": 6.05}, "thermal_conductivity": {"method": "Calculated by the harmonic theory of Allen and Feldman, in r²SCAN+rVV10 without spin, by our plane-wave PAW DFT code. That relaxed the cell's atoms again at its volume, to 0.003 eV/Å, and found its force constants by perturbation theory, at 500 eV and Γ. They were interpolated to 4×4×4 wavevectors, with the long-ranged forces of the Born charges. A mode's diffusivity sums its couplings to the others by the heat flux, and we gave that sum's delta function a Gaussian's standard deviation of 1.2 meV, which is four spacings of the lower half of the modes. The modes have Bose–Einstein statistics, and the structure is frozen at every temperature. Anharmonicity, the long free paths of sound waves, any electrons' heat and a film's interfaces are left out.", "known_error": "It usually reads low, and it failed its check on films. For about 55 bulk oxide glasses at room temperature, it gave a median 0.8 of the measured value, and 0.65 to 1.1 for eight in ten. About a quarter of those were measured as diffusivities, which we multiplied by our own heat capacities. For 19 oxide and nitride films the median was 0.8 too, but that range was 0.5 to 1.6, and it predicted the changes between one laboratory's films no better than assuming none. In–Zn and In–Ga–Zn oxides read 0.45 to 0.75, and no oxide of Hf or Zr could be checked. Other temperatures are nearly unchecked, and the cold values can be much lower still, as Si₃N₄'s was at 100 K.", "cautions": ["Some of these results are doubtful; see the notes after them."], "at_300_k_w_per_m_k": 0.623, "along_x_y_and_z_at_300_k_w_per_m_k": [0.568, 0.674, 0.629], "by_temperature_w_per_m_k": {"100 K": 0.335, "150 K": 0.442, "200 K": 0.52, "250 K": 0.578, "300 K": 0.623, "400 K": 0.685, "500 K": 0.723, "600 K": 0.746}, "notes_on_the_results": {"cautions": ["In this cell, some interpolated modes away from Γ are imaginary, and are left out."]}}, "dielectric_response": {"method": "Perturbation theory in r²SCAN+rVV10 by our DFT code, on a shifted 2×2×2 mesh, with the ions' part from the harmonic modes at Γ. One soft mode can dominate that part in a cell.", "known_error": "These weren't themselves checked against measurements. In 356 oxide cells both constants were a median 2% above those of a method in VASP, whose static constant erred by about 25% against measured oxides. That one was 1.6 to 1.8 times too high for five of nine films with much La or Zr, and only 0.4 to 0.6 of the four highest measured constants, those of Nb₂O₅, SrTa₂O₆, LaLuO₃ and a bismuth borate.", "electronic_dielectric_constant": 3.84, "static_dielectric_constant": 14.5, "mean_born_charges_e": {"Ga": 3.22, "O": -2.33, "Si": 3.99, "Ta": 5.96, "Ti": 4.8}}, "run_times": ["r²SCAN+rVV10 relaxation, perturbation theory with a field and Allen–Feldman sums in our DFT code (99 atoms): 676 s on 16 vCPUs (AMD EPYC)."]}